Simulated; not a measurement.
{"formula": "NbNi5Cu2", "space_group": "I4/mmm", "property": "optical response and colour of a metal", "method": {"name": "r²SCAN", "program": "dft", "known_error": "In our tests on 21 metals, its reflectance near 633 nm missed the measured one by 4 percentage points in the median, but by 19 to 28 in copper, TiN and AuAl₂, and in an earlier test by 38 in VN."}, "notes": ["The spectrum is that of independent particles, without local fields or spin–orbit coupling. The free electrons' damping isn't calculated, but taken as 0.1 eV. The transitions between bands are smeared by 0.1 eV, and their lifetimes, which would smooth peaks and dips, are left out.", "A reflectance is a flat surface's at normal incidence, and the colour is that of its mirror reflection in daylight. They and ε are means over polarisations. The film is free-standing and has that mean ε, and the sunlight is AM1.5G. The sphere is far smaller than the wavelength, and a value for a range is a mean over photon energy.", "r²SCAN puts the filled d bands of Cu too high, so any transitions from them begin too low, in a true metal by some tenths of an eV.", "The lowest plasmon is taken as the first energy at which ε₁ rises through zero with an ε₂ under 2, or under 5 if that zero is sharp. The strongest peak of energy loss can lie far higher. Over 8 eV ε₁ often grazes zero, so the plasmon can be many eV wide, and another zero could have counted. Its energy hasn't been tested against measurement."], "values": {"unscreened_plasma_energy_of_free_electrons_eV": 3.12, "least_unscreened_plasma_energy_over_polarisations_eV": 2.86, "polarisation_of_plasmon_and_onset": "along c", "lowest_plasmon_eV": 11.95, "interband_onset_eV": null, "reflectance_percent": {"450 nm": 61, "550 nm": 63, "633 nm": 65, "650 nm": 66}, "permittivity_at_633_nm": {"ε1": -7.9, "ε2": 32}, "interband_ε2": {"0.5 eV": 59, "0.75 eV": 56, "1 eV": 64, "1.25 eV": 45, "1.5 eV": 44, "2 eV": 31, "3 eV": 18, "5 eV": 7.1}, "plasmonic_quality_−ε1/ε2_at_633_nm": 0.25, "colour_CIELAB": {"L*": 84, "a*": 0, "b*": 2, "C*": 2}, "sunlight_absorbed_by_an_opaque_piece_percent": 35, "daylight_through_a_10_nm_film_percent": 15, "width_of_hyperbolic_range_eV": 0.0, "absorption_of_a_small_sphere_in_water_um2_per_um3": {"400 to 700 nm": 11, "700 to 1350 nm": 2.9}, "mean_interband_ε2_from_800_to_2500_nm": 53}, "structure": {"cell": {"a": 3.635, "c": 13.904}, "sites": [["Nb", "2a", 0, 0, 0], ["Ni", "2b", 0, 0, 0.5], ["Ni", "8g", 0, 0.5, 0.1273], ["Cu", "4e", 0, 0, 0.252]], "relaxed_in": "r²SCAN", "starting_structure": "a calculated one from the Alexandria database"}, "ground_state": {"method": "r²SCAN", "program": "dft", "energy_above_hull_meV_per_atom": 28, "magnetic_order": "none"}, "notes_on_the_results": {"notes": ["The free electrons' plasma energy is 3.12 eV (2.9 across c and 3.6 along c). The plasmon is given for light polarised along c, where the crystal conducts best. That polarisation's ε₁ first rises through zero at 0.57 eV, but with an ε₂ of 60 that is too damped to count as a plasmon. The lowest zero that is sharp, or has little loss, is the plasmon at 11.95 eV.", "For light polarised along c, the ε₂ of the transitions between bands is already over 1 at 0.3 eV, the lowest energy that is looked at, so no onset is given. A clear window, in which it stays under 1 just above the plasmon, is looked for only where the plasmon lies under 5 eV.", "At 633 nm, depending on the polarisation, it reflects 67% across c and 62% along c, a contrast of 5 points.", "The absorption of a small sphere of it in water has no strong, clear peak between 0.5 and 5 eV, but rises to 75 μm² per μm³ by 5 eV. The sphere's plasmon needs ε₁ near −3.5 and a small ε₂.", "From 1.40 eV to 1.70 eV, ε₁ is negative for one polarisation and positive for another, and that is the widest of several such stretches. But to count as hyperbolic it has to be larger in size than ε₂ in both, and no such range is 0.05 eV wide. Within that stretch it comes nearest at 1.61 eV, where ε is 8.8 + 49i across c and −7.1 + 43i along c."]}, "run_times": {"this_property": ["r²SCAN single point with independent-particle optics (8 atoms, 800 k-points, 400-point k-mesh for the optics, 132 bands, k·p interpolation between the k-points): 91 s on 4 vCPUs (AMD EPYC)."]}}